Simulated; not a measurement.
{"property": "formation energy and charge levels of a defect in a 2D semiconductor or insulator", "host": "monolayer WS₂ (2H) under 2% biaxial compression", "formula": "WS2", "defect": "As on a site of S", "symbol": "As_S", "series": ["Atoms on a site of S, in monolayer WS₂ under 2% biaxial compression, with what is put in changing", "As_S in monolayer WS₂, with the biaxial strain changing"], "method": "Plane-wave PAW DFT in our DFT code, on a free-standing monolayer that repeats only in its plane, with no symmetry and no vibrations. r²SCAN+rVV10 made 54 rough relaxations in a cell of 48 sites at one k-point, from different sites, remade bonds, random moves and net spins, and from the lowest neutral shapes among 120 relaxations in a learned potential. The search had no starts from the learned potential PET-MAD. In 3,051 other cases its starts gave a neutral form over 0.1 eV (4% of a typical gap) below the other first starts' in 1.0%, and such a form of another defect in 2.4%. That test covered only neutral states. r²SCAN+rVV10 relaxed the lowest few at each charge in the main cell of 108 sites at Γ, and HSE06, which has no dispersion here, relaxed the lowest few of those, and each charge's shape at the next. r²SCAN+rVV10 also tried HSE06's lowest. rev-vdW-DF2 relaxed only r²SCAN+rVV10's lowest, or failing that HSE06's. Each of these three functionals has its own lattice, which is strained and held. Forces were brought under 0.025 eV/Å. The charges from −2 to +2 were tried. The screened hybrid is a single point on HSE06's structure. It is r²SCAN with a share of exact exchange that follows the sheet's calculated screening, from 7% at short range to 100% at long range. Spin–orbit coupling is only in the values that name it, which are single points with any moment along the normal. Each listed charge's lowest state in the main cell was tested by our DFT code's search for lower electronic states. A charged cell is corrected to a lone defect by our own form of the dielectric-slab correction (after Komsa and others, Phys. Rev. X 4, 031044), with r²SCAN+rVV10's static polarisabilities and the far atoms' potentials.", "lab_check_and_known_error": "This kind missed its lab check for levels, sites and ionisation energies, and passed it for the type of doping. The levels were measured by tunnelling in Mo and W dichalcogenides on substrates, while these sheets are free, and are themselves uncertain by 0.1 to 0.35 eV. With spin–orbit shifts added, HSE06's one-electron levels missed 21 measured depths by 0.30 eV on average (14% of the gap, against a mark of 10%), mostly by being shallower, and ordered 87% of clearly different pairs rightly. Its charge transition levels missed 12 by 0.29 eV (15%), the screened hybrid's by 0.27 (14%), and both ordered only 55% rightly. HSE06 had the measured type of doping in 24 of 26 cases, and the site, shape or spin in 10 of 14, some of them measured on thicker crystals, and two hosts' ionisation energies missed by 3% on average. Before doubtful measurements were set aside those were 25 of 29, 10 of 15 and, for three hosts, 6%. No formation energy was checked against a measurement. In r²SCAN+rVV10, and mostly in Mo and W dichalcogenides, a cell about twice as large moved formation energies and levels by 0.02 eV on average (under 1% of the mean energy or gap), though a shallow carrier's can move by 0.2. In that functional VASP repeated 49 formation energies to 0.02 eV on average (0.7% of their mean size), and 99 levels to under 0.01 eV (0.3% of the gap). In 59 cases from across this kind, a search with three times the starts found an HSE06 state that was over 0.1 eV lower (4% of a typical gap) at 10 of 195 charges, by up to 0.85 eV, though at none in a Mo or W dichalcogenide.", "definitions": "A defect counts as named while its guests stay near their sites and no other atom leaves its own by most of a bond. Other defects of the same atoms, such as swaps, weren't searched in full. Charge transition levels are thermodynamic, between the lowest shapes and spins found at each charge, and include the weakly screened energy of charging a sheet in vacuum. Of the band gaps, only the screened hybrid's and G₀W₀'s have that energy too, so a level just beyond another method's edge (a negative depth) can be inside a free sheet's gap. The screened hybrid's depths can be a few tenths of an eV too large, as its gap is mostly wider than G₀W₀'s and lacks spin–orbit coupling. A substrate or a dielectric would narrow the gap, and make donors and acceptors shallower. A carrier spreads over the cell if its mean weight on the outer half of the atoms is over 60% of that on all. A charge that is only such a carrier isn't counted, and a method that doesn't hold a charge has no value for its levels. A defect that is positive at mid-gap acts as a donor, and one that is negative as an acceptor, while a neutral one may still be a deep trap. There two charges are given where a level lies within 0.1 eV, and a neutral defect's spread carrier counts as given up. The screening length is 2π times the in-plane polarisability. One-electron levels are Kohn–Sham eigenvalues above that method's valence band, aligned by the far atoms with no charge correction. They're among the ten bands on either side of the last filled one, less those that spread over the cell. Without spin or spin–orbit coupling each holds two electrons. HSE06's solid reservoirs have r²SCAN+rVV10's cells, which are scaled to its own minimum unless they hold layers, chains or molecules. In a limit that is rich in one of the host's elements, the monolayer sets the other's, and no further compound is considered. A method in which the monolayer is unstable against its elements has no such limits. Heights count from the bent sheet, and nearest atoms are in Å from the defect's middle, with z along the normal. Moments are Hirshfeld's. A small v is a vacancy.", "notes": ["As_S(+1) has another spin within 0.05 eV in HSE06, so its spin is undecided.", "At the charge +2, HSE06 didn't hold a further hole at the defect.", "At the charge -2, r²SCAN+rVV10 didn't hold a further electron at the defect.", "In the screened hybrid the charge +1 is stable over less than 0.15 eV, which is within the method's error."], "host_values": {"lattice_constants_Å": {"HSE06": [3.096], "r²SCAN+rVV10": [3.107], "rev-vdW-DF2": [3.11]}, "bonds_in_HSE06_Å": {"W–S": [2.39]}, "band_gap_eV": {"HSE06": 2.55, "screened hybrid": 3.12, "r²SCAN+rVV10": 2.11, "rev-vdW-DF2": 1.87, "r²SCAN+rVV10 with spin–orbit coupling": 1.76}, "valence_band_from_the_vacuum_eV": {"HSE06": -6.03, "screened hybrid": -6.36, "r²SCAN+rVV10": -5.87, "rev-vdW-DF2": -5.84, "r²SCAN+rVV10 with spin–orbit coupling": -5.65}, "static_screening_length_in_r²SCAN+rVV10_Å": 36.9, "formation_energy_eV_per_formula_unit": {"HSE06": -2.7, "r²SCAN+rVV10": -2.5, "rev-vdW-DF2": -2.45}}, "formation_energy_when_neutral_eV": {"from solid As (R-3m) and α-S": {"HSE06": 2.43, "r²SCAN+rVV10": 2.41, "rev-vdW-DF2": 2.3}, "on the two limits": "They are lower bounds, since a guest's own compounds with the host's elements may form first, which can raise them by several eV.", "W-rich, with As from solid As (R-3m)": {"HSE06": 1.08, "r²SCAN+rVV10": 1.16, "rev-vdW-DF2": 1.08}, "S-rich, with As from solid As (R-3m)": {"HSE06": 2.43, "r²SCAN+rVV10": 2.41, "rev-vdW-DF2": 2.3}}, "charge_with_the_Fermi_level_at_mid_gap": {"HSE06": "-1", "screened hybrid": "-1", "r²SCAN+rVV10": "-1", "rev-vdW-DF2": "-1"}, "charges_stable_within_the_gap": {"HSE06": [0, -1], "screened hybrid": [1, 0, -1]}, "charge_transition_levels": [{"transition": "(+1/0)", "caution": "Some of these results are doubtful; see the notes after them.", "from_the_vacuum_eV": {"HSE06": -6.26, "screened hybrid": -6.26}, "above_the_valence_band_eV": {"HSE06": -0.23, "screened hybrid": 0.1}, "below_the_conduction_band_eV": {"HSE06": 2.78, "screened hybrid": 3.02}, "notes_on_the_results": {"caution": ["The defect overlaps its images, so this value depends on the cell's size."]}}, {"transition": "(0/-1)", "caution": "Some of these results are doubtful; see the notes after them.", "from_the_vacuum_eV": {"HSE06": -5.34, "screened hybrid": -5.34, "r²SCAN+rVV10": -5.29, "rev-vdW-DF2": -5.29, "r²SCAN+rVV10 with spin–orbit coupling": -5.17}, "above_the_valence_band_eV": {"HSE06": 0.69, "screened hybrid": 1.02, "r²SCAN+rVV10": 0.57, "rev-vdW-DF2": 0.56, "r²SCAN+rVV10 with spin–orbit coupling": 0.48}, "below_the_conduction_band_eV": {"HSE06": 1.86, "screened hybrid": 2.11, "r²SCAN+rVV10": 1.53, "rev-vdW-DF2": 1.32, "r²SCAN+rVV10 with spin–orbit coupling": 1.28}, "notes_on_the_results": {"caution": ["In r²SCAN+rVV10 with spin–orbit coupling a carrier spreads over the cell, unlike in HSE06."]}}], "agreement_of_the_methods": "HSE06, r²SCAN+rVV10 and rev-vdW-DF2 agree on the sign of the formation energy from the elements, and span 0.13 eV, or 5% of the largest. HSE06, screened hybrid, r²SCAN+rVV10 and rev-vdW-DF2 agree on its charge at mid-gap. From the vacuum, the 2 functionals' (+1/0) levels span 0.00 eV, or 0% of HSE06's gap. From the vacuum, the 4 functionals' (0/-1) levels span 0.05 eV, or 2% of HSE06's gap.", "states": [{"charge": 1, "method": "HSE06", "net_spin_μB": 2, "structure": "One As lies 0.30 Å outwards from a site of S, with 3 W at 2.58 Å.", "largest_moments_μB": ["As 0.27", "W 0.15", "W 0.15", "W 0.14", "W 0.08", "W 0.08", "W 0.08"], "Bader_charges_e": ["As -0.16"], "one_electron_levels_in_the_gap_eV": {"HSE06": ["0.31 (×2): down, empty, 57% on W, 30% on S, 13% on As"]}, "charge_correction_eV": 0.77, "nearest_atoms": ["As 0.00 0.00 1.87", "W 0.00 -1.76 -0.02", "W -1.52 0.88 -0.02", "W 1.52 0.88 -0.02", "S -1.55 2.67 1.57", "S 1.54 -2.67 1.57", "S 3.09 0.00 1.57", "S 1.55 2.67 1.57", "S -3.09 0.00 1.57", "S -1.54 -2.68 1.57", "S 0.00 0.00 -1.61"], "next_states_found": [{"higher_by_eV": {"HSE06": 0.03}, "net_spin_μB": 0, "structure": "One As lies 0.28 Å outwards from a site of S, with 3 W at 2.53 and 2.58 (×2) Å."}]}, {"charge": 0, "method": "HSE06", "net_spin_μB": 1, "structure": "One As lies 0.27 Å outwards from a site of S, with 3 W at 2.54 and 2.58 (×2) Å.", "largest_moments_μB": ["As 0.19", "W 0.16", "W 0.14", "W 0.06", "W 0.05"], "Bader_charges_e": ["As -0.23"], "one_electron_levels_in_the_gap_eV": {"HSE06": ["0.50: down, empty, 52% on W, 30% on S, 18% on As"], "r²SCAN+rVV10 with spin–orbit coupling": []}, "nearest_atoms": ["As 0.00 0.00 1.84", "W 1.53 0.88 0.01", "W -1.58 0.84 -0.02", "W -0.06 -1.79 -0.02", "S 1.51 -2.67 1.57", "S -1.56 2.64 1.57", "S 1.54 2.67 1.59", "S -1.58 -2.69 1.57", "S 3.09 -0.01 1.59", "S -3.12 -0.03 1.57", "S -0.01 -0.01 -1.58"]}, {"charge": -1, "method": "HSE06", "net_spin_μB": 0, "structure": "One As lies 0.22 Å outwards from a site of S, with 3 W at 2.54 Å.", "Bader_charges_e": ["As -0.33"], "one_electron_levels_in_the_gap_eV": {"HSE06": ["0.18 (×2): filled, 63% on W, 29% on S, 8% on As"], "r²SCAN+rVV10 with spin–orbit coupling": []}, "charge_correction_eV": 0.83, "nearest_atoms": ["As 0.00 0.00 1.81", "W 0.00 -1.79 0.01", "W 1.55 0.90 0.01", "W -1.55 0.90 0.01", "S -3.10 0.00 1.58", "S -1.55 -2.68 1.58", "S -1.55 2.68 1.58", "S 1.55 -2.68 1.58", "S 3.10 0.00 1.58", "S 1.55 2.68 1.58", "S 0.00 0.00 -1.55"]}], "run_times": ["r²SCAN+rVV10 single point in our DFT code (48 atoms): 15 s on 4 vCPUs (AMD EPYC).", "r²SCAN+rVV10 rough relaxations of the search, up to eight in turn, in our DFT code, 14 runs (48 atoms): 32 to 1,136 s each on 4 vCPUs (AMD EPYC 9755).", "relaxations with a learned potential, and not DFT (48 atoms): 4 s on one shared H100.", "r²SCAN+rVV10 single point in our DFT code, 4 runs (108 atoms): 39 to 91 s each on 16 vCPUs (AMD EPYC 9755, Intel Xeon).", "r²SCAN+rVV10 relaxation in our DFT code, 6 runs (108 atoms): 91 to 293 s each on 16 vCPUs (AMD EPYC 9755, Intel Xeon 6975P-C).", "HSE06 single point in our DFT code (108 atoms): 9 s on one H200.", "HSE06 relaxation in our DFT code, 5 runs (108 atoms): 12 to 22 s each on one H100.", "HSE06 search for a lower electronic state in our DFT code, 4 runs (108 atoms): 31 to 84 s each on one H100.", "screened hybrid single point in our DFT code (108 atoms): 482 s on 16 vCPUs (AMD EPYC).", "screened hybrid single point with a search for a lower electronic state in our DFT code, 3 runs (108 atoms): 35 to 94 s each on one H100.", "rev-vdW-DF2 single point in our DFT code (108 atoms): 51 s on 16 vCPUs (AMD EPYC 9755).", "rev-vdW-DF2 relaxation with a search for a lower electronic state in our DFT code, 3 runs (108 atoms): 74 to 246 s each on 16 vCPUs (AMD EPYC 9755, Intel Xeon 6975P-C).", "r²SCAN+rVV10 search for a lower electronic state in our DFT code, 2 runs (108 atoms): 232 to 301 s each on 16 vCPUs (AMD EPYC 9755).", "r²SCAN+rVV10 spin–orbit single point in our DFT code (108 atoms): 10 s on one H100.", "r²SCAN+rVV10 spin–orbit single point with a search for a lower electronic state in our DFT code, 2 runs (108 atoms): 20 to 37 s each on one H100."]}